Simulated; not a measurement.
{"reaction": "Co(dmp)2 → Co(dmp) + dmp", "what": "Loss of dmp from bis(3-dimethylaminopropyl)cobalt as a radical, in the gas", "ligands": {"dmp": "3-dimethylaminopropyl"}, "about": "Each species is calculated as one uncharged molecule in vacuum, in its lowest form found, whatever its form in a real solid, liquid or vapour. Molecules are chosen to fill series, and some have never been made.", "series": ["Loss of dmp from M(dmp)2 as a radical, in the gas", "Loss of X from CoX2 as a radical, in the gas"], "method": {"program": "The DFT code, in Gaussian basis sets, with all electrons and scalar relativity (X2C).", "structures": "Shapes, conformers and spins were searched with the learned potential OrbMol-v2. The lowest few of each spin were then relaxed in PBE0-D3(BJ), which also gave the harmonic vibrations. That used x2c-TZVPPall on C and H, and the energies' basis on other atoms.", "energies": "Single points on those structures, each with a search for lower electronic states, in x2c-TZVPPall (quadruple zeta from K on) with added diffuse functions, and with no counterpoise correction. Open shells are unrestricted, and so is a singlet where that lowers it. Each species has the spin that is lowest in ωB97M-V, which is the main method. ωB97M(2) is a double hybrid. Its second-order term can fail badly for a partly filled d shell, above all in the first row.", "thermal_terms": "An ideal gas at 1 bar, of rigid rotors with PBE0-D3(BJ)'s unscaled harmonic vibrations. The entropy of modes under about 100 cm⁻¹ is damped by Grimme's formula. Only one conformer counts, so entropies and free energies of floppy molecules are rough. All the methods share these terms, and the spin–orbit shift.", "charges_and_bond_orders": "Intrinsic charges and spin populations come from the DFT code's own form of intrinsic atomic orbitals, and bond orders are Wiberg–Mayer indices in similar orbitals.", "spin_orbit_coupling": "Only degenerate radicals' first-order lowering is counted, from their PBE0 orbitals, or for a free atom from the DFT code's built-in PBE atom."}, "check_against_measurements": "This reaction counts as unchecked, as the check had too few cases like it. On 30 measured transition metals' bond enthalpies (nearly all to F, Cl or methyl, and none of them to Zr or Hf), ωB97M-V is off by a mean of 18 kJ/mol (4.8%), and passes the marks that were set beforehand.", "check_of_the_search": "Of 139 random reactions that were searched again, with 2.5 times the effort and other random starts, 0 of 263 species and 2 of 32 saddles came out over 4 kJ/mol lower. The largest fall in a barrier was 41 kJ/mol (13%). The reaction enthalpies moved by a mean of 0.1 kJ/mol (0.04%). That leaves out 1 whose repeat hadn't ended.", "doubts": ["Some of these results are doubtful; see the notes after them."], "products_less_reactants": {"enthalpy_at_298_K_kJ_per_mol": {"ωB97M-V": 308.9, "PBE0-D3(BJ)": 287.7, "r²SCAN-D4": 305.0, "ωB97M(2)": 353.6}, "agreement": "The 4 values agree on its sign. They span 66 kJ/mol, or 21% of ωB97M-V's.", "its_parts_kJ_per_mol": {"ωB97M-V electronic energy": 323.4, "spin–orbit shift": 0.0, "PBE0-D3(BJ) zero-point energy": -20.3, "heating to 298 K": 5.8}, "PBE0-D3(BJ)_entropy_at_298_K_J_per_mol_K": 258, "ωB97M-V_Gibbs_energy_at_1_bar_kJ_per_mol": {"298 K": 232, "500 K": 180, "700 K": 128}, "D3(BJ)_dispersion's_part_of_PBE0's_value_kJ_per_mol": 28.6}, "the_broken_bond_in_PBE0-D3(BJ)": {"ligand": "dmp", "binds": "by 2 of its 2 possible donor atoms", "distances_Å": {"Co–C": 2.014, "Co–N": 2.0}, "sum_of_those_bonds'_orders": 0.85, "ligand's_intrinsic_charge_e": -0.4, "ligand's_Bader_charge_e": -0.4, "electronic_energy_to_part_the_unrelaxed_fragments_kJ_per_mol": 383, "their_relaxation_afterwards_kJ_per_mol": {"the rest": -25, "the ligand": -56}}, "ceilings_on_the_rate": {"method": "A rough ceiling, as no path was searched: the equilibrium constant, times the rate at which the two products would rejoin if every collision of hard spheres 5 Å across did so, and at most kT/h. A barrier to rejoining, a change of spin or the need to line up makes the real rate lower, perhaps by powers of ten. It's the forward rate alone, in the high-pressure limit, so a small molecule at a reactor's pressure can be far slower, and a surface far faster. The rates aren't checked against measurements, and an error of 10 kJ/mol changes one 8-fold at 300 °C. The methods share their entropies, whose error can be tenfold too, and isn't in the spread.", "200 °C": {"log10_of_the_rate_per_s": {"ωB97M-V": -10.9, "PBE0-D3(BJ)": -8.6, "r²SCAN-D4": -10.5, "ωB97M(2)": -15.8}, "spread_across_methods_in_powers_of_ten": 7.3, "in_ωB97M-V": {"set_by": "the products' parting", "ΔH_kJ_per_mol": 309, "log10_of_the_prefactor_of_exp(−ΔH/RT)_per_s": 23.2}}, "300 °C": {"log10_of_the_rate_per_s": {"ωB97M-V": -5.0, "PBE0-D3(BJ)": -3.1, "r²SCAN-D4": -4.6, "ωB97M(2)": -9.1}, "spread_across_methods_in_powers_of_ten": 6.0, "in_ωB97M-V": {"set_by": "the products' parting", "ΔH_kJ_per_mol": 308, "log10_of_the_prefactor_of_exp(−ΔH/RT)_per_s": 23.1}}, "400 °C": {"log10_of_the_rate_per_s": {"ωB97M-V": -0.9, "PBE0-D3(BJ)": 0.8, "r²SCAN-D4": -0.6, "ωB97M(2)": -4.3}, "spread_across_methods_in_powers_of_ten": 5.1, "in_ωB97M-V": {"set_by": "the products' parting", "ΔH_kJ_per_mol": 307, "log10_of_the_prefactor_of_exp(−ΔH/RT)_per_s": 23.0}}}, "species": [{"species": "Co(dmp)2", "name": "bis(3-dimethylaminopropyl)cobalt", "formula": "C10H24CoN2", "spin": "doublet", "⟨S²⟩_in_ωB97M-V": 0.779, "spins_tried": ["doublet", "quartet"], "electronic_energies_of_other_low_spins_over_this_one_kJ_per_mol": {"quartet": {"ωB97M-V": 4.9, "PBE0-D3(BJ)": -7.1, "r²SCAN-D4": 24.9, "ωB97M(2)": 56.4}}, "starts_relaxed": {"by the learned potential": 66, "by DFT, until clearly higher": 4}, "in_PBE0-D3(BJ)": {"bonds_to_the_centre": [{"ligand": "dmp", "count": 2, "binds": "by 2 of its 2 possible donor atoms", "distances_Å": {"Co–C": 2.014, "Co–N": 2.0}, "sum_of_those_bonds'_orders": 0.85, "ligand's_intrinsic_charge_e": -0.4}], "angles_degrees": {"C–Co–C": [179], "C–Co–N": [85, 86, 94], "N–Co–N": [177]}, "centre's_charge_e": {"intrinsic": 0.8, "Bader": 0.81}, "centre's_intrinsic_spin_population": 1.1, "dipole_moment_D": 0.1, "highest_filled_level_eV": -4.67, "orbital_gap_eV": 4.45, "zero_point_energy_kJ_per_mol": 884.2, "entropy_at_298_K_J_per_mol_K": 506, "strongest_harmonic_infrared_bands_[cm⁻¹,km/mol]": [[1494, 64], [3007, 267], [3013, 319], [3037, 100], [3084, 75]], "atoms_Å": "Co 0.000 0.000 0.000; C -0.291 -1.727 0.995; C 0.382 -2.862 0.239; C 0.255 -2.543 -1.230; N 0.698 -1.152 -1.479; C 0.272 -0.758 -2.822; C 2.161 -1.078 -1.411; H -1.382 -1.874 0.953; H -0.028 -1.750 2.059; H 1.439 -2.943 0.515; H -0.047 -3.856 0.422; H -0.799 -2.589 -1.513; H 0.809 -3.228 -1.888; H 0.634 0.242 -3.048; H -0.817 -0.755 -2.870; H 0.660 -1.461 -3.569; H 2.500 -1.356 -0.415; H 2.477 -0.058 -1.612; H 2.614 -1.755 -2.148; C 0.314 1.728 -0.985; C 0.180 2.893 -0.016; C -0.888 2.511 0.978; N -0.613 1.157 1.512; C 0.498 1.218 2.466; C -1.806 0.678 2.212; H -0.517 1.773 -1.707; H 1.231 1.812 -1.580; H 1.125 3.080 0.504; H -0.096 3.849 -0.480; H -1.850 2.451 0.461; H -1.000 3.219 1.812; H 1.400 1.562 1.965; H 0.682 0.223 2.865; H 0.260 1.905 3.290; H -2.100 1.386 2.997; H -2.625 0.575 1.501; H -1.608 -0.292 2.660"}}, {"species": "Co(dmp)", "name": "(3-dimethylaminopropyl)cobalt", "formula": "C5H12CoN", "spin": "triplet", "⟨S²⟩_in_ωB97M-V": 2.053, "spins_tried": ["singlet", "triplet", "quintet"], "electronic_energies_of_other_low_spins_over_this_one_kJ_per_mol": {"quintet": {"ωB97M-V": 53.7, "PBE0-D3(BJ)": 34.5, "r²SCAN-D4": 48.1, "ωB97M(2)": 64.4}, "broken-symmetry singlet (a mixture of spins, with ⟨S²⟩ = 0.90 in ωB97M-V)": {"ωB97M-V": 59.5, "PBE0-D3(BJ)": 61.4, "r²SCAN-D4": 63.4, "ωB97M(2)": 40.1}}, "starts_relaxed": {"by the learned potential": 58, "by DFT, until clearly higher": 3}, "in_PBE0-D3(BJ)": {"bonds_to_the_centre": [{"ligand": "dmp", "count": 1, "binds": "by 2 of its 2 possible donor atoms", "distances_Å": {"Co–C": 1.961, "Co–N": 2.135}, "sum_of_those_bonds'_orders": 0.98, "ligand's_intrinsic_charge_e": -0.39}], "angles_degrees": {"C–Co–N": [94]}, "centre's_charge_e": {"intrinsic": 0.39, "Bader": 0.37}, "centre's_intrinsic_spin_population": 1.96, "dipole_moment_D": 3.86, "highest_filled_level_eV": -4.09, "orbital_gap_eV": 3.03, "zero_point_energy_kJ_per_mol": 437.3, "entropy_at_298_K_J_per_mol_K": 394, "strongest_harmonic_infrared_bands_[cm⁻¹,km/mol]": [[1495, 24], [2993, 298], [3032, 41], [3089, 43], [3116, 24]], "atoms_Å": "Co 0.000 0.000 0.000; C 1.219 -0.422 1.477; C 1.518 -1.892 1.183; C 1.624 -2.167 -0.318; N 0.409 -1.799 -1.074; C -0.653 -2.772 -0.847; C 0.707 -1.712 -2.496; H 2.120 0.189 1.349; H 0.851 -0.266 2.491; H 2.464 -2.234 1.626; H 0.745 -2.532 1.618; H 1.866 -3.223 -0.514; H 2.439 -1.561 -0.723; H -0.351 -3.777 -1.172; H -0.907 -2.805 0.212; H -1.544 -2.480 -1.404; H 1.462 -0.944 -2.664; H -0.196 -1.440 -3.046; H 1.080 -2.666 -2.895"}}, {"species": "dmp", "name": "3-dimethylaminopropyl radical", "formula": "C5H12N", "smiles": "[CH2]CCN(C)C", "spin": "doublet", "⟨S²⟩_in_ωB97M-V": 0.753}], "notes_on_the_results": {"doubts": ["The reaction energy by ωB97M(2) lies 45 kJ/mol outside the range of ωB97M-V, PBE0-D3(BJ) and r²SCAN-D4. Either side may be wrong, as where one determinant describes a species badly.", "The methods disagree on the spin of Co(dmp)2: the quartet is lower in PBE0-D3(BJ). Every value is for the doublet."]}, "run_times": ["search over shapes, conformers and spins, with the learned potential OrbMol-v2, 3 runs (18 to 37 atoms): 28 to 682 s each on 4 vCPUs (AMD EPYC).", "PBE0-D3(BJ) relaxations and vibrations, in the DFT code (37 atoms): 4,352 s on 16 vCPUs (Intel Xeon).", "single points in four functionals, with PBE0's charges and bond orders, in the DFT code, 2 runs (37 atoms): 738 to 1,196 s each on 16 vCPUs (AMD EPYC).", "PBE0-D3(BJ) relaxations and vibrations, in the DFT code, 2 runs (18 to 19 atoms): 72 to 1,487 s each on 8 vCPUs (AMD EPYC, Intel Xeon).", "single points in four functionals, with PBE0's charges and bond orders, in the DFT code, 4 runs (18 to 19 atoms): 45 to 1,227 s each on 8 vCPUs (AMD EPYC).", "PBE0-D3(BJ) single points of the two unrelaxed fragments, in the DFT code (19 atoms): 30 s on 8 vCPUs (AMD EPYC)."]}